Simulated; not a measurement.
{"material": "amorphous SiO₂/largely crystalline HfO₂ with an oxide layer of 50% Nb and 50% Zr", "family": "dipole layers between amorphous silica and largely crystalline hafnia", "design": {"dopant": "Nb", "codopant": "Zr", "share": 50}, "added_cations_1e14_per_cm2": {"Nb": 3.63, "Zr": 3.63}, "method": "Learned potentials made this structure. NEP89 quenched the two films, and PET-MAD relaxed them, and then, with every mass set to 25 u, melted the middle of the stack at 5000 K, held it at 3200 K for 4.5 ps, cooled it to 1400 K in 9 ps and then to 100 K, and relaxed it. r²SCAN at 500 eV (PAW, Γ point, dipole correction) then relaxed it for up to 12 steps, towards 0.12 eV/Å. Atoms tagged 0 stayed where the potentials put them, and those tagged 2 moved as one body. The undoped stacks' and crystalline oxides' values were calculated beforehand in the DFT code, with the same PAW files. A threshold shift is the vacuum step of a blank, which is the same stack with a layer of HfO₂, less this stack's.", "check_against_measurements": "This method missed its check: for six elements, differences between mean shifts were 0.32 V off, where 0.25 was allowed and predicting no change gives 0.44. That supports a large change's direction, and not its size. The other quantities are unchecked. No measured shift was compared for Nb. No measured shift was compared for Zr.", "limits": "There is no silicon channel, gate metal or fixed charge, and the layer was put at the interface by hand. The potentials have no explicit long-range electrostatics. PET-MAD's energies favour large dipoles more than r²SCAN's do, so it probably exaggerates differences between layers. The slab's free faces can set its gap. The melt's height is fixed by an assumed volume for each oxide, which the added thickness mostly repeats.", "note": "This is one small glass. Its step scatters from glass to glass by 0.6 to 1.2 V, depending on the layer, so only the mean of many is a prediction. A state's shares are as the DFT code divides it among the atoms, and another division would give other shares.", "zero_of_the_shifts": "The blank only adds HfO₂ to HfO₂, which should shift nothing, yet its vacuum step lies 0.26 ± 0.05 V from that of the stack with no layer, for an unknown cause. So the zero of these shifts is unsure by about that much, and those from the blank were mostly more negative than the measured ones. This layer's mean shift is negative from the blank and positive from the stack with no layer, so the calculation doesn't show which way it moves a threshold.", "threshold_shift_of_all_cells_V": {"mean": -0.132, "standard_error": 0.067, "cells": 126, "mean_from_the_stack_with_no_layer": 0.133}, "r2SCAN": {"vacuum_step_hafnia_less_silica_eV": -2.086, "slab_gap_eV": 3.287, "highest_filled_state_shares": {"O": 0.96, "Si": 0.03, "Hf": 0.0, "Nb": 0.0, "Zr": 0.01}, "lowest_empty_state_shares": {"O": 0.33, "Si": 0.01, "Hf": 0.04, "Nb": 0.61, "Zr": 0.01}, "threshold_shift_V": 0.18, "largest_force_left_eV_per_angstrom": 0.37, "dopants": {"Nb": {"effective_coordination_number": 4.19, "oxygen_bond_angstrom": 1.878, "share_of_its_oxygens_on_Si": 0.19, "share_of_its_oxygens_on_Hf": 0.5}, "Zr": {"effective_coordination_number": 4.78, "oxygen_bond_angstrom": 2.037, "share_of_its_oxygens_on_Si": 0.42, "share_of_its_oxygens_on_Hf": 0.37}}, "Si_O_Si_bridges": 41, "oxygens_on_one_Si": 14, "O_O_bonds": 0}, "structure_from_the_learned_potentials": {"cell_angstrom": [10.5, 10.5, 30.0], "elements": "O O O O O Si O Si O O O O Si O Si O Si O Si O O O O Si O Si Si Si O Si O O O Si O Si Si O Si Si O O Si O O Si O Si O O O O O O O Si Si O O O O Si O O O O O O Si O O Si O Hf O O O O Hf Hf O O Hf O O Hf O O Hf O Hf O O O O O Hf O Hf O O O O O O O Hf O O O Hf Hf Hf O O Hf O Hf Hf O O O Hf Hf Hf O O O O O O Hf Hf Hf O O Hf O O O O O O Hf O O O O O Nb O O Zr O O O Nb O O Zr O O O O Zr O Nb Nb O Zr", "tags": "00010111010101100110000000010110111000000010110111001100010111111011110112222121121122112121222212112222122121122112121222111122211211121111121211111111111111111111111111", "positions_angstrom": [[1.98, 3.914, 8.116], [7.871, 2.614, 8.233], [5.545, 5.747, 6.738], [5.245, 8.043, 10.655], [4.013, 0.08, 6.157], [10.199, 1.595, 14.539], [3.912, 6.305, 9.371], [1.308, 5.954, 11.487], [9.98, 6.447, 5.356], [6.976, 3.769, 12.775], [4.756, 4.007, 8.505], [2.905, 2.318, 12.617], [0.583, 4.335, 8.845], [7.06, 9.79, 9.918], [1.851, 1.104, 12.543], [0.914, 9.46, 9.095], [7.845, 2.907, 6.618], [9.207, 4.511, 14.786], [2.202, 10.242, 9.652], [8.814, 4.104, 6.097], [8.344, 1.584, 5.783], [6.611, 7.559, 8.415], [1.002, 4.284, 5.702], [5.262, 9.753, 6.774], [1.362, 9.98, 6.581], [8.335, 0.04, 6.305], [10.143, 5.045, 6.196], [9.542, 9.242, 15.267], [5.351, 8.254, 6.15], [3.435, 5.712, 14.578], [8.606, 1.891, 14.444], [2.798, 0.661, 8.409], [7.178, 0.58, 12.291], [8.008, 0.019, 11.014], [0.416, 1.672, 13.067], [9.176, 7.733, 5.994], [5.084, 4.227, 6.936], [10.095, 8.07, 7.291], [2.203, 3.553, 6.528], [0.196, 9.522, 7.646], [6.27, 3.27, 6.368], [4.989, 9.603, 8.361], [2.985, 3.889, 12.345], [9.394, 0.018, 7.56], [8.757, 1.263, 10.324], [4.531, 4.858, 9.832], [2.123, 1.965, 6.223], [3.696, 7.54, 10.425], [5.03, 0.105, 16.931], [3.54, 4.085, 10.851], [6.756, 10.362, 6.645], [8.835, 9.25, 5.376], [2.702, 6.836, 11.499], [6.17, 2.066, 15.237], [10.26, 2.956, 9.018], [2.582, 0.539, 6.81], [6.294, 7.138, 6.867], [3.076, 8.965, 10.059], [7.734, 7.048, 6.186], [5.913, 4.996, 10.623], [8.302, 3.877, 10.506], [7.26, 4.679, 11.458], [9.079, 9.422, 11.481], [0.148, 6.898, 11.962], [1.854, 0.561, 11.017], [10.331, 5.324, 7.798], [1.56, 4.666, 12.472], [0.925, 5.26, 10.09], [8.764, 2.663, 9.563], [3.85, 4.52, 13.556], [3.7, 4.014, 6.119], [5.985, 8.746, 9.365], [5.076, 1.99, 20.999], [1.792, 7.436, 23.117], [5.29, 0.753, 24.644], [0.042, 1.066, 22.818], [5.289, 3.56, 24.582], [4.871, 6.566, 18.322], [8.793, 2.186, 23.112], [5.17, 8.782, 17.682], [10.074, 5.809, 17.27], [1.79, 0.753, 24.639], [3.784, 3.403, 20.236], [7.666, 6.09, 18.93], [5.293, 8.813, 24.59], [5.293, 7.437, 23.121], [4.244, 5.432, 15.95], [1.645, 10.391, 20.721], [3.543, 10.101, 24.216], [0.11, 8.374, 18.974], [0.044, 10.103, 24.214], [2.403, 0.07, 13.697], [3.541, 1.067, 22.824], [8.792, 6.0, 24.642], [5.287, 5.999, 24.644], [7.046, 8.845, 22.639], [1.663, 2.009, 17.531], [0.042, 6.319, 22.822], [7.063, 1.242, 20.378], [5.306, 7.444, 20.971], [1.79, 5.999, 24.637], [3.541, 6.32, 22.822], [1.788, 3.56, 24.577], [7.041, 6.321, 22.829], [5.736, 4.37, 20.067], [3.535, 3.589, 22.627], [0.039, 4.849, 24.206], [2.297, 7.126, 18.174], [0.041, 8.84, 22.636], [8.899, 7.656, 20.896], [0.02, 3.152, 20.474], [3.538, 4.85, 24.208], [5.29, 2.185, 23.115], [3.049, 5.233, 19.794], [1.708, 4.039, 17.318], [7.043, 10.103, 24.22], [4.325, 3.732, 18.1], [1.79, 2.185, 23.108], [7.026, 8.544, 20.504], [1.795, 8.811, 24.586], [8.79, 3.561, 24.58], [0.037, 3.591, 22.623], [0.314, 4.72, 15.839], [5.36, 2.152, 17.101], [10.441, 9.381, 20.689], [8.504, 10.202, 20.464], [7.04, 3.594, 22.629], [7.042, 1.07, 22.83], [8.793, 8.812, 24.594], [1.717, 7.63, 21.03], [5.036, 10.162, 14.279], [7.04, 4.85, 24.213], [3.406, 7.193, 20.18], [3.604, 0.216, 20.485], [8.743, 2.318, 20.976], [8.796, 0.754, 24.641], [3.14, 5.371, 17.582], [1.93, 2.673, 20.989], [10.372, 5.021, 20.046], [6.656, 3.993, 16.978], [9.549, 8.072, 14.204], [3.55, 8.843, 22.634], [3.286, 1.691, 16.088], [8.793, 7.439, 23.122], [7.849, 6.115, 11.841], [1.408, 0.007, 17.704], [3.689, 9.077, 19.224], [6.707, 5.772, 14.55], [8.066, 9.82, 15.539], [3.536, 10.498, 15.234], [1.887, 5.767, 15.128], [0.46, 2.523, 15.693], [8.904, 7.688, 12.393], [3.005, 8.941, 16.225], [6.986, 8.498, 13.326], [5.847, 7.984, 16.028], [6.168, 5.105, 18.473], [10.459, 0.061, 15.011], [3.296, 1.638, 19.033], [6.99, 0.383, 14.22], [6.614, 1.704, 18.56], [0.174, 2.241, 18.745], [4.045, 7.082, 13.92], [6.854, 8.732, 18.567], [7.381, 3.804, 14.699], [10.422, 8.477, 16.429], [1.406, 8.717, 17.461], [5.913, 7.372, 14.317], [5.734, 10.173, 20.605], [9.632, 6.477, 19.074]]}, "structure_after_r2SCAN": {"cell_angstrom": [10.5, 10.5, 30.0], "elements": "O O O O O Si O Si O O O O Si O Si O Si O Si O O O O Si O Si Si Si O Si O O O Si O Si Si O Si Si O O Si O O Si O Si O O O O O O O Si Si O O O O Si O O O O O O Si O O Si O Hf O O O O Hf Hf O O Hf O O Hf O O Hf O Hf O O O O O Hf O Hf O O O O O O O Hf O O O Hf Hf Hf O O Hf O Hf Hf O O O Hf Hf Hf O O O O O O Hf Hf Hf O O Hf O O O O O O Hf O O O O O Nb O O Zr O O O Nb O O Zr O O O O Zr O Nb Nb O Zr", "tags": "00010111010101100110000000010110111000000010110111001100010111111011110112222121121122112121222212112222122121122112121222111122211211121111121211111111111111111111111111", "positions_angstrom": [[1.98, 3.914, 8.116], [7.871, 2.614, 8.233], [5.545, 5.747, 6.738], [5.246, 8.046, 10.678], [4.013, 0.08, 6.157], [10.613, 1.636, 14.586], [3.984, 6.235, 9.423], [1.409, 5.762, 11.569], [9.98, 6.447, 5.356], [7.189, 3.758, 12.846], [4.756, 4.007, 8.505], [3.24, 2.179, 12.642], [0.583, 4.335, 8.845], [6.952, 9.873, 9.946], [2.183, 0.964, 12.566], [0.914, 9.46, 9.095], [7.845, 2.907, 6.618], [9.589, 4.481, 14.829], [2.26, 10.166, 9.62], [8.814, 4.104, 6.097], [8.344, 1.584, 5.783], [6.611, 7.559, 8.415], [1.002, 4.284, 5.702], [5.262, 9.753, 6.774], [1.362, 9.98, 6.581], [8.335, 0.04, 6.305], [10.143, 5.045, 6.196], [10.091, 9.35, 15.188], [5.351, 8.254, 6.15], [3.758, 5.708, 14.48], [9.015, 1.853, 14.488], [2.798, 0.661, 8.409], [7.638, 0.391, 12.377], [8.148, -0.088, 10.901], [0.763, 1.556, 13.101], [9.176, 7.733, 5.994], [5.084, 4.227, 6.936], [10.095, 8.07, 7.291], [2.203, 3.553, 6.528], [0.196, 9.522, 7.646], [6.27, 3.27, 6.368], [4.989, 9.603, 8.361], [3.199, 3.755, 12.359], [9.394, 0.018, 7.56], [8.809, 1.225, 10.264], [4.633, 4.806, 9.865], [2.123, 1.965, 6.223], [3.722, 7.461, 10.456], [5.461, 0.047, 16.924], [3.659, 3.981, 10.846], [6.756, 10.362, 6.645], [8.835, 9.25, 5.376], [2.748, 6.738, 11.553], [6.604, 1.966, 15.279], [10.26, 2.956, 9.018], [2.582, 0.539, 6.81], [6.294, 7.138, 6.867], [3.044, 8.805, 9.942], [7.734, 7.048, 6.186], [6.0, 4.955, 10.688], [8.361, 3.868, 10.525], [7.367, 4.686, 11.516], [9.168, 9.154, 10.997], [0.219, 6.574, 12.188], [2.082, 0.432, 11.049], [10.331, 5.324, 7.798], [1.735, 4.446, 12.497], [0.959, 5.194, 10.136], [8.777, 2.652, 9.554], [4.093, 4.45, 13.512], [3.7, 4.014, 6.119], [5.969, 8.745, 9.37], [5.529, 1.983, 20.979], [2.252, 7.458, 23.088], [5.75, 0.775, 24.616], [0.501, 1.088, 22.789], [5.748, 3.582, 24.553], [5.339, 6.522, 18.298], [9.253, 2.208, 23.083], [5.6, 8.73, 17.675], [10.576, 5.848, 17.258], [2.25, 0.775, 24.611], [4.252, 3.386, 20.198], [8.156, 6.007, 18.885], [5.753, 8.835, 24.562], [5.753, 7.459, 23.092], [4.557, 5.466, 15.87], [2.093, 10.386, 20.682], [4.003, 10.124, 24.187], [0.517, 8.378, 18.873], [0.503, 10.126, 24.185], [2.767, -0.067, 13.708], [4.001, 1.09, 22.795], [9.252, 6.023, 24.613], [5.747, 6.022, 24.615], [7.506, 8.867, 22.61], [2.075, 1.986, 17.45], [0.501, 6.342, 22.793], [7.53, 1.236, 20.364], [5.769, 7.446, 20.951], [2.25, 6.022, 24.609], [4.001, 6.342, 22.793], [2.248, 3.582, 24.548], [7.501, 6.343, 22.8], [6.201, 4.341, 20.051], [3.995, 3.612, 22.598], [0.499, 4.871, 24.178], [2.748, 7.113, 18.176], [0.501, 8.862, 22.607], [9.371, 7.643, 20.866], [0.5, 3.103, 20.437], [3.998, 4.872, 24.179], [5.75, 2.208, 23.086], [3.52, 5.227, 19.801], [2.167, 4.034, 17.262], [7.503, 10.125, 24.191], [4.782, 3.734, 18.074], [2.25, 2.207, 23.08], [7.484, 8.544, 20.474], [2.255, 8.833, 24.557], [9.25, 3.584, 24.552], [0.496, 3.613, 22.595], [0.74, 4.754, 15.782], [5.775, 2.083, 17.107], [10.907, 9.35, 20.632], [8.968, 10.192, 20.432], [7.5, 3.616, 22.6], [7.502, 1.093, 22.802], [9.253, 8.834, 24.565], [2.143, 7.641, 20.987], [5.449, 10.143, 14.261], [7.5, 4.873, 24.184], [3.857, 7.184, 20.178], [4.055, 0.218, 20.455], [9.203, 2.327, 20.948], [9.256, 0.776, 24.612], [3.597, 5.348, 17.582], [2.407, 2.638, 20.958], [10.854, 4.961, 19.993], [7.079, 3.934, 16.951], [10.155, 8.699, 13.757], [4.01, 8.866, 22.606], [3.704, 1.628, 16.05], [9.253, 7.461, 23.093], [7.895, 6.144, 11.94], [1.912, -0.058, 17.662], [4.16, 9.058, 19.244], [7.157, 5.708, 14.701], [8.581, 9.74, 15.616], [3.946, 10.425, 15.207], [2.206, 5.842, 14.96], [0.91, 2.624, 15.643], [9.142, 7.702, 12.321], [3.476, 8.854, 16.209], [7.444, 8.44, 13.461], [6.198, 7.954, 15.985], [6.637, 5.056, 18.449], [10.952, 0.224, 15.294], [3.769, 1.631, 18.976], [7.448, 0.251, 14.296], [7.055, 1.679, 18.552], [0.615, 2.203, 18.695], [4.482, 7.004, 13.787], [7.295, 8.66, 18.542], [7.773, 3.724, 14.728], [10.963, 8.364, 16.184], [1.832, 8.657, 17.384], [6.32, 7.246, 14.322], [6.21, 10.169, 20.577], [10.101, 6.447, 19.064]]}, "run_times": ["melt and quench of 2 cells with the learned potential PET-MAD, 64 runs (170 atoms): 2,002 to 7,638 s each on 4 vCPUs (AMD EPYC, Intel Xeon).", "r²SCAN relaxation, 128 runs (170 atoms): 120 to 1,322 s each on 16 vCPUs (AMD EPYC, Intel Xeon).", "HSE06 single point, 4 runs (170 atoms): 693 to 792 s each on 16 vCPUs (AMD EPYC)."]}